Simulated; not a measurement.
{"formula": "K2BaUTe4", "space_group": "P2/m", "property": "magnetic ground state among collinear orders", "method": {"name": "r²SCAN+rVV10", "program": "dft", "known_error": "On compounds of Ce, Yb and the actinides in our tests, it told rightly whether a magnet has a net moment or is an antiferromagnet in 29 of 41, and gave moments to 30 of 43 that have no magnetic order. Its competing phases and elements may have used any of our builds. Put on one zero, their energies agreed within 0.13 meV per atom in nine of ten, but about one magnetic run in fifty ended in another state."}, "notes": ["The moments are spins alone, and a site's is that within a sphere whose radius is about 0.4 of its atom's shortest bond.", "A label such as Te1 counts that element's sites, in the structure's order.", "A partly filled 5f shell has several states in r²SCAN, and a calculation can end in one that is up to 0.1 eV per atom above the lowest, with another gap and another ranking of the magnetic orders.", "The moments on uranium are the spins alone, without the orbital moment, which opposes the spin and is usually as large or larger. The real moments on uranium, and their order, may be quite different, or they may vanish.", "Spin–orbit coupling, which is left out, splits the 5f bands of uranium, and may change the band gap markedly."], "caution": "Some of these results are doubtful; see the notes after them.", "values": {"magnetic_order": "antiferromagnetic", "kind_of_order_is_decided_in_this_method": true, "net_moment_μB_per_formula_unit": 0.0, "site_moments_μB": {"U": [2.19, -2.19], "Te1": [0.06, -0.06], "Te2": [0.05, -0.05]}, "list_of_orders": [{"order": "the ground state's order (spins opposed in none of the U–U pairs at 4.72 Å, all at 8.33 Å and all at 8.46 Å)", "energy_meV_per_magnetic_atom": -1.3}, {"order": "spins opposed in none of the U–U pairs at 4.72 Å, all at 8.33 Å and none at 8.46 Å", "energy_meV_per_magnetic_atom": -0.7}, {"order": "spins opposed in none of the U–U pairs at 4.72 Å, none at 8.33 Å and all at 8.46 Å", "energy_meV_per_magnetic_atom": -0.7}, {"order": "parallel spins", "energy_meV_per_magnetic_atom": 0}, {"order": "spins opposed in all of the U–U pairs at 4.72 Å, none at 8.33 Å and none at 8.46 Å", "energy_meV_per_magnetic_atom": 3.8}]}, "structure": {"cell": {"a": 8.327, "b": 4.717, "c": 8.46, "beta": 108.46}, "sites": [["K", "1a", 0, 0, 0], ["K", "1e", 0.5, 0.5, 0], ["Ba", "1f", 0, 0.5, 0.5], ["U", "1g", 0.5, 0, 0.5], ["Te", "2m", 0.2766, 0, 0.7225], ["Te", "2n", 0.2857, 0.5, 0.2854]], "relaxed_in": "r²SCAN+rVV10", "starting_structure": "a calculated one from the Alexandria database"}, "ground_state": {"method": "r²SCAN+rVV10", "program": "dft", "energy_above_hull_meV_per_atom": 29}, "notes_on_the_results": {"notes": ["By their coarse meshes of k-points, the list's energies can be several meV off.", "Spins are parallel out to 4.72 Å, and opposed in all of the U–U pairs at 8.33 Å and in all at 8.46 Å. The spins form alternating (1 0 −1) layers, 6.8 Å apart.", "This is the lowest state found from nine collinear starts. The list's distances and energies, per U, are from rougher runs with fewer k-points, on the structure relaxed from parallel spins. With the full k-points, and relaxed only where that promised a gain, this state lies 1.3 meV per U below parallel spins. Relaxing this order promised next to no gain, so its structure is the one to which the parallel start relaxed. The list leaves out further states, from +4.1 up.", "Its bands and formation energy have no values with spin–orbit coupling, since the further runs for that didn't find the crystal's gap again, even without the coupling.", "The sizes of their spin moments in μB with the coupling, and in brackets without it, are: U 2.08 (2.22).", "In r²SCAN+rVV10, a gap as narrow as this crystal's is often half the real one, or less."]}}